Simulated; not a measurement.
{"series": "Capture at the levels of C_Si–Zr_Si in α-quartz SiO₂", "what_changes": "the charge", "about": "These values are gathered from the members' own records, and the series may have further members that aren't given here. A pair of members is compared in the methods that have both. The methods disagree on it if two put it in opposite orders, each by more than any stated margin, and it's otherwise too close to tell if one is within that margin. Signs are counted likewise. A percentage is null where the mean size is within the margin. Agreement between methods doesn't show that they're right.", "quantities": [{"quantity": "the level above the valence band, in eV", "methods_and_checks": ["DFT, in supercells of 120 to 224 sites, with the screened hybrid HSE06, r²SCAN with 1/ε∞ of exact exchange (DD-r²SCAN), the middle-range hybrid HISS and plain r²SCAN. Each has its own band edges and its own curves, along the line between the two charges' minima. A small v is a vacancy. HSE06's levels passed their lab check, missing 55 measured ones, mostly in Si, Ge and GaN, by 0.13 eV on average (10% of the gap), while HISS's and r²SCAN's failed it. HSE06's differences within a host missed by 0.14 eV, nearly their own mean size, its only three in oxides were about 0.4 eV too shallow, and no gate oxide or silicon nitride was checked."], "members": [{"member": "(+1/0)", "note": "Its own record has further notes. In C_Si–Zr_Si(0), C has left its site.", "HSE06": 1.23, "DD-r²SCAN": 3.02, "HISS": 1.85, "r²SCAN": 0.39}, {"member": "(0/-1)", "note": "Its own record has further notes. In C_Si–Zr_Si(0), C has left its site. In C_Si–Zr_Si(-1), C has left its site. The search for starts, in HSE06 or r²SCAN, met a state well under its own lowest C_Si–Zr_Si(-1), at this charge or another, in which the host had rearranged further or another defect had formed. That state wasn't taken as a start.", "HSE06": 6.38, "DD-r²SCAN": 7.97, "HISS": 7.05, "r²SCAN": 5.43}], "agreement": {"margin": 0.03, "all methods": {"on_each_member's_sign": {"agree": 2, "disagree": 0}, "on_each_pair's_order": {"disagree": 0}}, "DD-r²SCAN against HSE06": {"on_each_member's_sign": {"agree": 2, "disagree": 0}, "on_each_pair's_order": {"disagree": 0}, "mean_difference": 1.69, "mean_absolute_difference_as_percent_of_the_mean_size": 44.4, "mean_absolute_difference_in_changes_between_members_as_percent_of_their_mean_size": 3.9}, "HISS against HSE06": {"on_each_member's_sign": {"agree": 2, "disagree": 0}, "on_each_pair's_order": {"disagree": 0}, "mean_difference": 0.645, "mean_absolute_difference_as_percent_of_the_mean_size": 17.0}, "r²SCAN against HSE06": {"on_each_member's_sign": {"agree": 2, "disagree": 0}, "on_each_pair's_order": {"disagree": 0}, "mean_difference": -0.895, "mean_absolute_difference_as_percent_of_the_mean_size": 23.5, "mean_absolute_difference_in_changes_between_members_as_percent_of_their_mean_size": 2.1}}}, {"quantity": "the mean of the two charges' relaxation energies, in eV", "methods_and_checks": ["DFT, in supercells of 120 to 224 sites, with the screened hybrid HSE06, r²SCAN with 1/ε∞ of exact exchange (DD-r²SCAN), the middle-range hybrid HISS and plain r²SCAN. Each has its own band edges and its own curves, along the line between the two charges' minima. A small v is a vacancy. These missed their lab check: 20 in HSE06, mostly in GaN, were too large by 0.17 eV on average (53% of their mean), as an offset and not a factor, though changes within a host were good to 28%."], "members": [{"member": "(+1/0)", "note": "Its own record has further notes. In C_Si–Zr_Si(0), C has left its site. HSE06's and r²SCAN's rest on an extended curve.", "HSE06": 1.92, "DD-r²SCAN": 2.18, "HISS": 2.12, "r²SCAN": 1.61}, {"member": "(0/-1)", "note": "Its own record has further notes. In C_Si–Zr_Si(0), C has left its site. In C_Si–Zr_Si(-1), C has left its site.", "HSE06": 2.11, "DD-r²SCAN": 2.37, "HISS": 2.26, "r²SCAN": 2.0}], "agreement": {"margin": 0.03, "all methods": {"on_each_member's_sign": {"agree": 2, "disagree": 0}, "on_each_pair's_order": {"disagree": 0}}, "DD-r²SCAN against HSE06": {"on_each_member's_sign": {"agree": 2, "disagree": 0}, "on_each_pair's_order": {"disagree": 0}, "mean_difference": 0.26, "mean_absolute_difference_as_percent_of_the_mean_size": 12.9, "mean_absolute_difference_in_changes_between_members_as_percent_of_their_mean_size": 0.0}, "HISS against HSE06": {"on_each_member's_sign": {"agree": 2, "disagree": 0}, "on_each_pair's_order": {"disagree": 0}, "mean_difference": 0.175, "mean_absolute_difference_as_percent_of_the_mean_size": 8.7, "mean_absolute_difference_in_changes_between_members_as_percent_of_their_mean_size": 26.3}, "r²SCAN against HSE06": {"on_each_member's_sign": {"agree": 2, "disagree": 0}, "on_each_pair's_order": {"disagree": 0}, "mean_difference": -0.21, "mean_absolute_difference_as_percent_of_the_mean_size": 10.4, "mean_absolute_difference_in_changes_between_members_as_percent_of_their_mean_size": 105.3}}}, {"quantity": "the classical barrier to capturing a hole, in eV, where the level is in the gap and the curves give one under 2.5", "methods_and_checks": ["DFT, in supercells of 120 to 224 sites, with the screened hybrid HSE06, r²SCAN with 1/ε∞ of exact exchange (DD-r²SCAN), the middle-range hybrid HISS and plain r²SCAN. Each has its own band edges and its own curves, along the line between the two charges' minima. A small v is a vacancy. These missed their lab check: half of 16 in HSE06 were 0.12 to 2.3 eV where the measured activation energy is under 0.09, so a high one doesn't show that the real capture is slow."], "members": [{"member": "(+1/0)", "note": "Its own record has further notes. In C_Si–Zr_Si(0), C has left its site. HSE06's, DD-r²SCAN's and r²SCAN's rest on an extended curve.", "HSE06": 0.05, "HISS": 0.0}, {"member": "(0/-1)", "note": "Its own record has further notes. In C_Si–Zr_Si(0), C has left its site. In C_Si–Zr_Si(-1), C has left its site."}]}]}